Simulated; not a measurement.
{"formula": "MgS", "space_group": "F-43m", "property": "Pockels effect", "method": {"name": "r²SCAN perturbation theory for χ⁽²⁾, the Raman tensors, the Born charges and the vibrations at Γ, in a clamped cell at 0 K and at low optical frequency", "program": "The DFT code for χ⁽²⁾, the Raman tensors and the refractive indices, 0.2.0 for the vibrations, the Born charges and the clamped permittivity, and 0.2.0 for the crystal's structure, with our own scripts for combining those by Veithen, Gonze and Ghosez's formula", "known_error": "In our tests on ten bulk crystals with gaps over 1.5 eV in r²SCAN, a main entry was typically 16% from the measured one and 0.6 to 1.3 times it, but three or four times off against films of AlN and GaN, and other entries were rougher."}, "notes": ["r is in Voigt's notation, with x, y and z along a, b and c. Symmetry gives the entries that aren't listed, and all change sign in the inverted crystal.", "Each largest value is over all polarisations of the light and directions of the field. The field's sense, which isn't given, is the one that makes r positive, and its parts' signs follow that.", "A field E changes the refractive index n by −n³rE/2.", "A direction in square brackets is a lattice vector's.", "The remaining notes are on the crystal's structure and ground state.", "The gap in r²SCAN is typically 20 to 30% too narrow, by our tests."], "structure": {"cell": {"a": 5.663}, "sites": [["Mg", "4a", 0, 0, 0], ["S", "4c", 0.25, 0.25, 0.25]], "relaxed_in": "r²SCAN", "starting_structure": "a calculated one from the Open Quantum Materials Database"}, "values": {"largest_r_pm_per_V": 0.3, "largest_n3r_pm_per_V": 2.2, "largest_n3r_over_the_permittivity_along_the_field_pm_per_V": 0.35, "of_the_largest_r": {"light_polarised": "along [111]", "field": "along [111]", "electrons_part_pm_per_V": -0.48, "ions_part_pm_per_V": 0.78, "clamped_permittivity_along_the_field": 6.25, "vibrations_that_give_most": [{"frequency_cm-1": 336, "part_pm_per_V": 0.78, "kinetic_energy": "57% on Mg and 43% on S"}]}, "r_pm_per_V": {"r41": 0.26}, "electrons_parts_pm_per_V": {"r41": -0.41}, "ions_parts_pm_per_V": {"r41": 0.67}, "refractive_index": 1.94}, "measured": ["Measured on MgS (Fm-3m): refractive index 2.271 (at 589 nm, 298 K).", "Measured on MgS (B1, Fm-3m): refractive index 2.271 (at 589 nm).", "Measured on MgS (Fm-3m): refractive index 2.268 (at 589 nm, 298 K)."], "ground_state": {"method": "r²SCAN", "program": "dft", "energy_above_hull_meV_per_atom": 31, "magnetic_order": "none"}, "notes_on_the_results": {"notes": ["The electrons' response keeps r²SCAN's own gap, which is about 4.1 eV on its k-mesh, though a mesh can miss the band edges. The cell is clamped, as above its acoustic resonances, so the part that a piezoelectric strain adds is left out.", "The product n³r is largest for about the same light and field as r.", "The ratio of n³r to the clamped permittivity along the field is largest for about the same light and field as r.", "The structure was relaxed with older ones. The vibrations and the Born charges have the older ones too.", "The remaining notes are on the crystal's structure and ground state.", "The crystal lies 31 meV per atom above another structure of this formula, a measured one (COD 9008672) in space group Fm-3m."]}, "run_times": {"this_property": ["r²SCAN DFPT Γ-point phonons, permittivity and Born charges with their ground state (2 atoms, 6×6×6 k-mesh, 6×6×6 k-mesh for the field's response in a reduced basis): 32 s on 4 vCPUs (Intel Xeon).", "r²SCAN DFPT Raman tensors and χ⁽²⁾ with their ground state (2 atoms, 4×4×4 k-mesh, further k-points of its own for the field's response): 8 s on 16 vCPUs (Intel Xeon).", "Together these used 4.1 vCPU-minutes."]}}